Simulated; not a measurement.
{"formula": "Y4Co2Ga5", "space_group": "P2/m", "property": "relaxed structure and formation energy", "method": {"name": "r²SCAN", "program": "dft", "known_error": "On magnetic metals in our tests, it missed measured formation enthalpies by 0.08 eV per atom and volumes by 2% on average. Its competing phases and elements may have used any of our builds. Put on one zero, their energies agreed within 0.13 meV per atom in nine of ten, but about one magnetic run in fifty ended in another state."}, "notes": ["DFT took every step of the relaxation. No distortion of lower symmetry was looked for, except any that an order of spins or orbitals brings, so the crystal may be unstable against one.", "The hull is built from a list of measured and predicted phases of these elements, in the same method. Most of those were relaxed by a learned potential and then loosely by DFT, which in a few left the potential's cell as it was.", "In our tests the cohesive energies of 22 transition metals missed by 0.4 eV per atom on average, and a compound carries its elements' errors in proportion.", "The states at the Fermi level are averaged over about 0.1 eV.", "A label such as Y1 counts that element's sites, in the structure's order.", "The formation energy is relative to hcp Y (ferromagnetic in r²SCAN, unlike the real metal; the moments lower that metal by about 40 meV per Y atom), ferromagnetic fcc Co (lower in r²SCAN than its usual form) and α-Ga.", "Our list of phases has no other structure of this formula, so none was compared.", "r²SCAN puts the magnetic metals Cr, Fe and Co too low in energy beside many of their compounds, so one that has been made can seem unstable, most of all where that element is among its competing phases. In our tests, the formation energies of CoSb, Co₂P, Zr₂Co, HfCo₂, FeGe, FeSi and Cr₃Si lay about 0.1 to 0.2 eV per atom above measured ones, but those of Pt's alloys with Cr or Fe (CrPt₃, FePt, FePt₃ and Fe₃Pt) lay about as far below.", "r²SCAN can give a metal moments that are too large, or that the real one lacks, and can choose the wrong order."], "caution": "Some of these results are doubtful; see the notes after them.", "values": {"formation_energy_eV_per_atom": -0.439, "energy_above_hull_meV_per_atom": 189, "cohesive_energy_eV_per_atom": 4.09, "band_gap_eV": 0.0, "states_at_fermi_level_per_eV_per_atom": 0.57, "unenhanced_sommerfeld_coefficient_mJ_per_K2_per_mol_of_atoms": 1.34, "density_g_per_cm3": 6.11, "volume_Å3_per_atom": 20.32, "magnetic_order": "antiferromagnetic", "kind_of_order_is_decided_in_this_method": false, "net_moment_μB_per_formula_unit": 0.0, "dimensions_of_bonding": 3, "is_polar": false, "nearest_neighbours_Å": {"Co–Co": 2.35, "Co–Ga": 2.66, "Ga–Ga": 2.69, "Y–Co": 2.83}, "neighbours": {"Y1": "4 Co (2 at 2.85 and 2 at 2.86 Å), 6 Ga (2 at 3.08, 2 at 3.12 and 2 at 3.16 Å) and 3 Y (1 at 3.55 and 2 at 3.57 Å)", "Y2": "2 Co at 2.83 Å, 8 Ga at 3.06 to 3.19 Å and 3 Y (1 at 3.54 and 2 at 3.57 Å)", "Co": "1 Co at 2.35 Å, 2 Ga at 2.66 and 2.70 Å and 6 Y (2 at 2.83, 2 at 2.85 and 2 at 2.86 Å)", "Ga1": "4 Ga (2 at 2.69 and 2 at 2.71 Å) and 4 Y at 3.09 Å", "Ga2": "1 Co at 2.66 Å, 2 Ga at 2.69 and 2.81 Å and 6 Y (2 at 3.06, 2 at 3.12 and 2 at 3.16 Å)", "Ga3": "1 Co at 2.70 Å, 2 Ga at 2.71 and 2.81 Å and 6 Y (2 at 3.07, 2 at 3.08 and 2 at 3.19 Å)"}, "lowest_mixture_of_other_formulas": [{"formula": "YGa", "space_group": "Cmcm", "share_of_atoms": 0.545, "formation_energy_eV_per_atom": -0.764, "structure_is_from": "the Materials Project"}, {"formula": "YGa2", "space_group": "P6/mmm", "share_of_atoms": 0.273, "formation_energy_eV_per_atom": -0.773, "structure_is_from": "the Materials Project"}, {"formula": "Co", "share_of_atoms": 0.182}], "energy_above_that_mixture_meV_per_atom": 189, "lower_form_from_a_second_start": {"space_group": "P2/m", "cell": {"a": 6.75, "b": 4.157, "c": 8.177, "beta": 88.04}, "sites": [["Y", "2m", 0.2452, 0, 0.6225], ["Y", "2m", 0.2909, 0, 0.1531], ["Co", "2n", 0.4561, 0.5, 0.3738], ["Ga", "1b", 0, 0.5, 0], ["Ga", "2n", 0.1037, 0.5, 0.3687], ["Ga", "2n", 0.3687, 0.5, 0.8823]]}}, "structure": {"cell": {"a": 7.011, "b": 3.567, "c": 8.971, "beta": 94.91}, "sites": [["Y", "2m", 0.2477, 0, 0.5602], ["Y", "2m", 0.331, 0, 0.1359], ["Co", "2n", 0.4402, 0.5, 0.3734], ["Ga", "1b", 0, 0.5, 0], ["Ga", "2n", 0.0638, 0.5, 0.3003], ["Ga", "2n", 0.3108, 0.5, 0.8401]], "relaxed_in": "r²SCAN", "before_relaxation": {"source": "a guess, made by putting other elements into a structure that a learned potential had relaxed, and scaling its cell", "space_group": "P2/m", "cell": {"a": 7.427, "b": 3.278, "c": 9.14, "beta": 94.82}, "sites": [["Y", "2m", 0.303, 0, 0.5603], ["Y", "2m", 0.3182, 0, 0.1639], ["Co", "2n", 0.423, 0.5, 0.3646], ["Ga", "1b", 0, 0.5, 0], ["Ga", "2n", 0.0453, 0.5, 0.336], ["Ga", "2n", 0.3413, 0.5, 0.855]]}}, "notes_on_the_results": {"notes": ["Started from a learned potential's guess instead, DFT relaxes the crystal into another form, with space group P2/m and 20.84 Å³ per atom, which is 30 meV per atom lower, and which the energy above the hull doesn't count. That form is antiferromagnetic, with moments of up to 1.46 μB within atomic spheres.", "Neighbours in that form: Y1 has 4 Co (2 at 2.90 and 2 at 3.21 Å), 6 Ga (4 at 3.11 and 2 at 3.14 Å) and 1 Y at 3.68 Å. Y2 has 8 Ga at 2.98 to 3.15 Å, 2 Co at 2.99 Å and 2 Y at 3.68 and 3.71 Å. Co has 1 Co at 2.17 Å, 2 Ga at 2.37 and 2.38 Å and 6 Y (2 at 2.90, 2 at 2.99 and 2 at 3.21 Å). Ga1 has 4 Ga (2 at 2.64 and 2 at 3.12 Å, the nearest two 180° apart) and 4 Y at 3.15 Å. Ga2 has 1 Co at 2.38 Å, 2 Ga at 2.52 and 3.12 Å and 6 Y (2 at 2.98, 2 at 3.11 and 2 at 3.14 Å). Ga3 has 1 Co at 2.37 Å, 2 Ga at 2.64 and 2.66 Å and 6 Y (2 at 3.07, 2 at 3.10 and 2 at 3.11 Å).", "The other values and the later notes are of the crystal, and not of that form.", "The magnetic order is undecided, since the lowest states are too close to rank with confidence."]}, "run_times": {"relaxation_and_ground_state": ["The learned potential PET-OMat, first guess at the structure, which DFT may not use (11 atoms): 12 s on 4 vCPUs (AMD EPYC).", "r²SCAN single point, 4 runs (11 atoms): from 10 s (144 k-points, light settings) to 19 s (48 k-points, spin-polarised) on 4 vCPUs (AMD EPYC), summing to 59 s.", "r²SCAN single point, 46 runs (spin-polarised): from 9 s (11 atoms, 140 k-points, light settings) to 1.7 min (44 atoms, 50 k-points, light settings) on 16 vCPUs (AMD EPYC), summing to 18 min.", "r²SCAN relaxation, 7 runs (spin-polarised): from 14 s (11 atoms, 72 k-points, 2 steps) to 75 s (22 atoms, 100 k-points, 6 steps) on 16 vCPUs (AMD EPYC), summing to 5.0 min.", "r²SCAN single point, 6 runs (22 atoms, spin-polarised, light settings): from 27 s (72 k-points) to 2.3 min (100 k-points) on 16 vCPUs (AMD EPYC), summing to 6.1 min.", "r²SCAN single point with band energies (22 atoms, 210 k-points, bands at 152 k-points, spin-polarised): 1.7 min on 16 vCPUs (AMD EPYC).", "Together these used 8.2 vCPU-hours."]}}